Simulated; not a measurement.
{"formula": "SrZnCr2O8", "space_group": "R-3", "property": "phonon spectrum", "method": {"name": "harmonic phonons by finite displacements in r²SCAN", "program": "The DFT code for the forces and phonopy 4.13 for the interpolation, with our own scripts for the force constants and sums", "known_error": "In our tests of r²SCAN on insulators without moments, the highest optical frequency at Γ, without any longitudinal shift, was typically 1.3% from the measured one (91 crystals) and the entropy at 298 K 1.2% (62), with nine in ten within about 6 and 4%, but one soft polar mode was 30% too low."}, "notes": ["The force constants are from frozen waves at 4 distinct wavevectors, on a superlattice that is at least 9 Å across.", "The LO–TO splitting is from Born charges and ε∞ found by perturbation theory with r²SCAN.", "The optical frequencies at Γ are without the shift of the longitudinal modes.", "On a superlattice under 10 Å across the displacements may be off by 5% or more, since it has few of the long waves on which they rest.", "The sums over the modes are given whether or not the crystal survives to each temperature, and leave out anharmonicity and thermal expansion.", "An instability between the calculated wavevectors could be missed, as could a weak one to a uniform strain.", "The Debye temperature is that of a Debye spectrum with the same mean frequency, and can lie far from the usual one, which rests on the sound waves.", "The dispersion's lines are in the reciprocal axes of the conventional cell, and run from Γ up to the wave that doubles the primitive cell. A point with * is interpolated, which is least sure for the lowest branches, and can make a real mode imaginary. At ζ = 0 the longitudinal modes have their shift for that direction. On a superlattice under 10 Å across, a low mode with * can be off by half or more, as one was in our test of HfVGe.", "Wavevectors q are in the reciprocal axes of the conventional cell.", "The remaining notes are on the crystal's structure and ground state.", "In a chromate or an alkali metal's vanadate, the gap in r²SCAN can be too wide, as four were by 15 to 23% in our tests."], "values": {"has_imaginary_modes": false, "highest_frequency_cm-1": 993, "optical_frequencies_at_gamma_cm-1": [82, 82, 97, 125, 125, 126, 126, 174, 175, 175, 188, 188, 188, 297, 305, 356, 356, 379, 379, 398, 399, 421, 421, 433, 433, 891, 891, 904, 907, 907, 914, 923, 959], "highest_longitudinal_frequency_at_gamma_cm-1": 991, "frequencies_at_zone_boundary_cm-1": {"q = (0, 1/2, 1)": [48, 67, 73, 91, 95, 117, 118, 141, 152, 156, 170, 180, 188, 193, 195, 213, 220, 262, 349, 359, 363, 384, 390, 395, 416, 429, 439, 460, 898, 905, 908, 917, 919, 929, 954, 990], "q = (0, 0, 3/2)": [60, 60, 66, 66, 86, 92, 103, 103, 141, 141, 158, 158, 179, 198, 198, 209, 298, 305, 371, 371, 373, 373, 405, 408, 408, 409, 440, 440, 891, 891, 907, 907, 912, 914, 958, 985], "q = (1/2, 0, 1/2)": [62, 69, 89, 92, 94, 123, 128, 152, 153, 156, 162, 163, 175, 186, 206, 211, 214, 263, 353, 359, 369, 384, 386, 391, 416, 427, 446, 453, 904, 905, 907, 920, 928, 934, 949, 985]}, "dispersion_cm-1": {"(ζ, 0, 0)": {"ζ = 0": [0, 0, 0, 82, 94, 97, 125, 126, 126, 139, 174, 175, 175, 187, 188, 235, 297, 305, 356, 357, 379, 379, 398, 399, 421, 421, 433, 438, 891, 891, 904, 907, 914, 923, 959, 991], "ζ = 3/4*": [46, 52, 75, 88, 102, 108, 117, 132, 147, 154, 161, 170, 179, 188, 199, 206, 260, 277, 362, 363, 371, 378, 387, 399, 415, 426, 438, 450, 895, 904, 906, 913, 922, 927, 946, 989], "ζ = 3/2": [48, 67, 73, 91, 95, 117, 118, 141, 152, 156, 170, 180, 188, 193, 195, 213, 220, 262, 349, 359, 363, 384, 390, 395, 416, 429, 439, 460, 898, 905, 908, 917, 919, 929, 954, 990]}, "(ζ, ζ, 0)": {"ζ = 0": [0, 0, 0, 82, 94, 97, 125, 126, 126, 139, 174, 175, 175, 187, 188, 235, 297, 305, 356, 357, 379, 379, 398, 399, 421, 421, 433, 438, 891, 891, 904, 907, 914, 923, 959, 991], "ζ = 1/3*": [50, 78, 79, 89, 102, 119, 121, 134, 156, 161, 172, 174, 175, 187, 194, 207, 235, 238, 360, 367, 369, 382, 388, 390, 417, 427, 440, 451, 905, 906, 914, 918, 931, 937, 942, 983], "ζ = 1/2": [48, 67, 73, 91, 95, 117, 118, 141, 152, 156, 170, 180, 188, 193, 195, 213, 220, 262, 349, 359, 363, 384, 390, 395, 416, 429, 439, 460, 898, 905, 908, 917, 919, 929, 954, 990]}, "(0, 0, ζ)": {"ζ = 0": [0, 0, 0, 82, 82, 119, 125, 125, 126, 126, 175, 175, 187, 187, 188, 202, 302, 305, 356, 356, 379, 379, 399, 412, 421, 421, 433, 433, 891, 891, 907, 907, 911, 914, 959, 985], "ζ = 3/4*": [33, 33, 48, 79, 79, 111, 111, 112, 136, 136, 165, 165, 184, 194, 194, 206, 300, 305, 361, 361, 378, 378, 401, 411, 413, 413, 437, 437, 891, 891, 907, 907, 911, 914, 958, 985], "ζ = 3/2": [60, 60, 66, 66, 86, 92, 103, 103, 141, 141, 158, 158, 179, 198, 198, 209, 298, 305, 371, 371, 373, 373, 405, 408, 408, 409, 440, 440, 891, 891, 907, 907, 912, 914, 958, 985]}}, "density_of_states": {"bin_width_cm-1": 50, "percent_of_modes": [1, 12, 11, 16, 6, 3, 0, 16, 10, 2, 0, 0, 0, 0, 0, 0, 0, 2, 16, 4]}, "mean_frequency_cm-1": 391, "mean_frequency_by_element_cm-1": {"Sr": 84, "Zn": 161, "Cr": 452, "O": 443}, "debye_temperature_of_the_mean_frequency_K": 750, "widest_gap_cm-1": 430, "branch_groups": [{"branches": 18, "range_cm-1": [0, 305], "kinetic_energy_percent": {"O": 51, "Sr": 17, "Cr": 16, "Zn": 16}}, {"branches": 10, "range_cm-1": [349, 460], "kinetic_energy_percent": {"O": 88, "Cr": 11}}, {"branches": 7, "range_cm-1": [890, 959], "kinetic_energy_percent": {"O": 76, "Cr": 24}}, {"branches": 1, "range_cm-1": [983, 993], "kinetic_energy_percent": {"O": 69, "Cr": 31}}], "zero_point_energy_meV_per_atom": 72.7, "vibrational_free_energy_meV_per_atom": {"50 K": 72, "100 K": 70, "200 K": 59, "298 K": 40, "600 K": -53, "1000 K": -230}, "vibrational_entropy_J_per_K_mol_atoms": {"50 K": 2.1, "100 K": 6.7, "200 K": 15.2, "298 K": 21.9, "600 K": 36.3, "1000 K": 48.2}, "isochoric_heat_capacity_J_per_K_mol_atoms": {"50 K": 4.2, "100 K": 9.3, "200 K": 15.2, "298 K": 18.3, "600 K": 22.5, "1000 K": 23.9}, "isochoric_specific_heat_at_298_K_J_per_g_K": 0.571, "mean_on_site_force_constant_N_per_m": {"Sr": 46, "Zn": 122, "Cr": 1004, "O": 269}, "rms_displacement_along_one_axis_at_298_K_Å": {"Sr": 0.129, "Zn": 0.098, "Cr": 0.084, "O": 0.112}, "rms_displacement_along_one_axis_at_0_K_Å": {"Sr": 0.051, "Zn": 0.045, "Cr": 0.04, "O": 0.064}, "rms_displacement_by_axis_at_298_K_Å": {"Sr": {"c": 0.141, "perpendicular to c": 0.123}, "Zn": {"c": 0.107, "perpendicular to c": 0.093}, "Cr": {"c": 0.087, "perpendicular to c": 0.082}, "O": {"c": 0.117, "perpendicular to c": 0.109}}}, "structure": {"cell": {"a": 4.942, "c": 21.177}, "sites": [["Sr", "3a", 0, 0, 0], ["Zn", "3b", 0, 0, 0.5], ["Cr", "6c", 0, 0, 0.2468], ["O", "6c", 0, 0, 0.3241], ["O", "18f", 0.0033, 0.3198, 0.2246]], "relaxed_in": "r²SCAN", "starting_structure": "a calculated one from the Alexandria database"}, "ground_state": {"method": "r²SCAN", "program": "dft", "energy_above_hull_meV_per_atom": 55, "magnetic_order": "none"}, "notes_on_the_results": {"notes": ["The zone's boundary is listed only where a wave doubles the cell. The softest mode there has 53% of its kinetic energy on Sr, 21% on O, 15% on Zn and 11% on Cr. Sr moves furthest."]}, "run_times": {"this_property": ["r²SCAN single point, 15 runs (12 atoms, 128 k-points): 8 to 28 s each on 4 vCPUs (AMD EPYC), summing to 5.2 min.", "r²SCAN single point, 45 runs (24 atoms, 64 k-points): 9 to 20 s each on 16 vCPUs (AMD EPYC), summing to 11 min.", "r²SCAN DFPT permittivity and Born charges with their ground state (12 atoms, 108 k-points, further k-points of its own for the field's response): 11 s on 16 vCPUs (AMD EPYC).", "phonopy, phonon spectrum and thermal properties from given force constants (12 atoms): 6 s on 4 vCPUs (AMD EPYC).", "phonopy, phonon density of states from given force constants (12 atoms): 4 s on 4 vCPUs (AMD EPYC).", "phonopy, phonon dispersion from given force constants (12 atoms): 1 s on 4 vCPUs (AMD EPYC).", "Together these used 3.3 vCPU-hours."]}}